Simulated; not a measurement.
{"formula": "In2ThBr6", "space_group": "C2/c", "property": "Seebeck coefficient against doping and temperature", "of": {"carriers": "holes"}, "method": {"name": "Boltzmann equation at a constant relaxation time, on HSE06's bands with spin–orbit coupling, as our own script fitted them to its levels and r²SCAN's", "program": "The DFT code and BoltzTraP2 26.3.1", "known_error": "In our only tests with gaps over 1 eV in r²SCAN, on three oxides and TiCoSb, whose gaps reach 2.2 eV, it fell short of all 14 measured coefficients, typically by a third."}, "notes": ["BoltzTraP2 interpolated the bands from 110 k-points that symmetry leaves distinct, and misses further points near the edges by about 1 meV.", "Each mass is that of one parabolic band with as many holes and the same conductivity or Seebeck coefficient.", "The values without an axis are for grains of all orientations side by side. In so low a symmetry the axes are the conductivity's principal ones, which are found anew at each doping and temperature.", "While one sign of carrier conducts, the coefficient depends on how the relaxation time changes with energy, and not on its length. The second set of values has scattering in proportion to the density of states, which in doped crystals missed measurements by more, nearly always falling short, and sometimes had the wrong sign.", "The highest power factor is sought among the dopings of 10¹⁷ to 10²¹ per cm³ that give the coefficient the carriers' own sign, and leave the Fermi level within 0.5 eV of the gap.", "Doping only moves the Fermi level in the static crystal's bands, which is crude at 10²¹ per cm³. Phonon drag and polarons are left out, and whether the crystal can be so doped or so heated isn't calculated.", "The remaining notes are on the crystal's structure and ground state.", "The gap of a halide in r²SCAN+rVV10 is typically 25 to 35% too narrow, by our tests."], "caution": "The crystal's structure or ground state is in some doubt; see the notes after the results.", "values": {"net_doping_per_cm3": [1e+18, 1e+19, 1e+20, 1e+21], "seebeck_coefficient_microvolt_per_K": {"300 K": [680, 482, 285, 89], "600 K": [732, 533, 335, 135], "900 K": [764, 566, 368, 170]}, "seebeck_coefficient_with_scattering_by_density_of_states_microvolt_per_K": {"300 K": [625, 428, 240, 84], "600 K": [713, 515, 318, 127], "900 K": [756, 558, 360, 167]}, "seebeck_coefficient_by_axis_microvolt_per_K": {"best conducting": {"300 K": [677, 479, 282, 90], "600 K": [730, 532, 333, 133], "900 K": [756, 558, 359, 159]}, "second": {"300 K": [691, 493, 294, 90], "600 K": [731, 533, 334, 131], "900 K": [766, 568, 369, 173]}, "third": {"300 K": [675, 477, 280, 86], "600 K": [736, 538, 340, 146], "900 K": [778, 580, 382, 189]}}, "conductivity_over_relaxation_time_1e18_per_ohm_m_s": {"300 K": [0.011, 0.11, 1.1, 8.4], "600 K": [0.0077, 0.077, 0.75, 6.4], "900 K": [0.006, 0.06, 0.59, 5.2]}, "conductivity_over_relaxation_time_by_axis_1e18_per_ohm_m_s": {"best conducting": {"300 K": [0.016, 0.16, 1.6, 12], "600 K": [0.011, 0.11, 1.1, 9.4], "900 K": [0.0087, 0.087, 0.85, 7.4]}, "second": {"300 K": [0.009, 0.09, 0.89, 7.6], "600 K": [0.0066, 0.066, 0.65, 5.5], "900 K": [0.0052, 0.052, 0.51, 4.5]}, "third": {"300 K": [0.0073, 0.073, 0.71, 5.4], "600 K": [0.0051, 0.051, 0.5, 4.3], "900 K": [0.0042, 0.042, 0.41, 3.7]}}, "fermi_level_below_the_valence_band_top_eV": {"300 K": [-0.14, -0.08, -0.02, 0.06], "600 K": [-0.34, -0.22, -0.1, 0.04], "900 K": [-0.56, -0.38, -0.2, 0.0]}, "conductivity_mass_in_electron_masses": {"300 K": [2.6, 2.6, 2.7, 3.3], "600 K": [3.7, 3.7, 3.7, 4.4], "900 K": [4.7, 4.7, 4.8, 5.4]}, "seebeck_mass_in_electron_masses": {"300 K": [4.3, 4.3, 4.2, 3.1], "600 K": [3.2, 3.2, 3.1, 2.6], "900 K": [2.7, 2.7, 2.7, 2.5]}, "highest_power_factor_over_relaxation_time_1e10_W_per_m_K2_s": {"300 K": 11, "600 K": 13, "900 K": 15}, "doping_at_that_power_factor_per_cm3": {"300 K": 3e+20, "600 K": 5e+20, "900 K": 8e+20}, "seebeck_coefficient_at_that_power_factor_microvolt_per_K": {"300 K": 184, "600 K": 192, "900 K": 190}, "gap_of_these_bands_eV": 3.49}, "structure": {"cell": {"a": 8.81, "b": 14.362, "c": 9.014, "beta": 92.97}, "sites": [["In", "8f", 0.0038, 0.1522, 0.0067], ["Th", "4e", 0, 0.441, 0.25], ["Br", "8f", 0.037, 0.3832, 0.9437], ["Br", "8f", 0.1931, 0.0077, 0.2753], ["Br", "8f", 0.2023, 0.2745, 0.2858]], "relaxed_in": "r²SCAN+rVV10", "starting_structure": "a calculated one from the Materials Project"}, "ground_state": {"method": "r²SCAN+rVV10", "program": "dft", "energy_above_hull_meV_per_atom": 0, "magnetic_order": "none"}, "notes_on_the_results": {"notes": ["The bands are r²SCAN's, corrected by a fit to HSE06's own levels at 59 k-points. Near the edges the fit misses a point that is left out of it by about 30 meV, on average.", "The bands have a gap of 3.49 eV, against a gap of 2.90 eV in r²SCAN with spin–orbit coupling. HSE06 places f bands only roughly, so these results would be unreliable if the narrow f bands of Th lay near a band edge, which this calculation doesn't tell.", "Within 0.3 eV of their top, the valence bands have maxima at Γ (one valley), at a point near k = (0.58, 0, −0.19) (2 valleys, 0.01 eV lower), at a point near k = (0.33, 0, −0.04) (2 valleys, 0.15 eV lower), at a point near k = (0.31, 0.9, 0.1) (2 valleys, 0.15 eV lower) and further off at other points. Here k is in the reciprocal axes of the conventional cell. Near the valence band's top the fit misses one of HSE06's own levels by 36 meV, so a valley there may be only the fit's, and the holes' masses and coefficients may be well off. Near the conduction band's bottom the fit misses one of HSE06's own levels by 116 meV. Valleys with a barrier of under 15 meV between them count as one.", "The remaining notes are on the crystal's structure and ground state.", "Learned potentials relaxed some other structures of this formula and put them higher, and DFT didn't calculate them, so one may still be lower."]}, "run_times": {"this_property": ["r²SCAN single point (18 atoms, 16 k-points): 14 s on 4 vCPUs (AMD EPYC).", "r²SCAN single point (18 atoms, 72 k-points): 13 s on 16 vCPUs (AMD EPYC).", "r²SCAN single point with band energies, 2 runs (18 atoms, 16 k-points): 9 s (bands at 33 k-points) and 15 s (bands at 60 k-points) on 16 vCPUs (AMD EPYC).", "r²SCAN+SOC single point with band energies, 5 runs (18 atoms, 16 k-points): from 19 s (bands at 5 k-points) to 80 s (bands at 58 k-points) on 16 vCPUs, summing to 4.1 min.", "Gaussian-process model of a hybrid's correction to the bands, 5 runs: 1 to 3 s each on 4 vCPUs (AMD EPYC), summing to 11 s.", "HSE06+SOC single point with band energies, 5 runs (18 atoms, 8 k-points, light settings): from 97 s (bands at 9 k-points) to 2.4 min (bands at 12 k-points) on 32 vCPUs (AMD EPYC), summing to 9.8 min.", "BoltzTraP2, band interpolation and Boltzmann transport (18 atoms, 24 bands, 110 irreducible k-points): 5 s on 4 vCPUs (AMD EPYC).", "BoltzTraP2, band interpolation and search for valleys (18 atoms, 24 bands, 110 irreducible k-points): 2 s on 4 vCPUs (AMD EPYC).", "Together these used 6.5 vCPU-hours."]}}